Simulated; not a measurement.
{"formula": "CrCoP", "space_group": "Pnma", "property": "relaxed structure and formation energy", "method": {"name": "r²SCAN", "program": "dft", "known_error": "On magnetic metals in our tests, it missed measured formation enthalpies by 0.08 eV per atom and volumes by 2% on average. Its competing phases and elements may have used one too. Put on one zero, their energies agreed within 0.13 meV per atom in nine of ten, but about one magnetic run in fifty ended in another state."}, "notes": ["A learned potential took the relaxation's first steps, and DFT finished it. No distortion of lower symmetry was looked for, except any that an order of spins or orbitals brings, so the crystal may be unstable against one.", "The hull is built from a list of measured and predicted phases of these elements, in the same method. Most of those were relaxed by a learned potential and then loosely by DFT, which in a few left the potential's cell as it was.", "In our tests the cohesive energies of 22 transition metals missed by 0.4 eV per atom on average, and a compound carries its elements' errors in proportion.", "The states at the Fermi level are averaged over about 0.1 eV.", "Our list of phases has no other structure of this formula, so none was compared.", "r²SCAN puts the magnetic metals Cr, Fe and Co too low in energy beside many of their compounds, so one that has been made can seem unstable, most of all where that element is among its competing phases. In our tests, the formation energies of CoSb, Co₂P, Zr₂Co, HfCo₂, FeGe, FeSi and Cr₃Si lay about 0.1 to 0.2 eV per atom above measured ones, but those of Pt's alloys with Cr or Fe (CrPt₃, FePt, FePt₃ and Fe₃Pt) lay about as far below.", "r²SCAN can give a metal moments that are too large, or that the real one lacks, and can choose the wrong order.", "r²SCAN's large moments on Cr made several metals' volumes over 5% too large in our tests."], "caution": "Some of these results are doubtful; see the notes after them.", "structure": {"cell": {"a": 5.872, "b": 3.518, "c": 6.667}, "sites": [["Cr", "4c", 0.0258, 0.25, 0.1698], ["Co", "4c", 0.1441, 0.25, 0.5659], ["P", "4c", 0.2714, 0.25, 0.8757]], "relaxed_in": "r²SCAN", "before_relaxation": {"source": "a calculated one from the Materials Project", "space_group": "Pnma", "cell": {"a": 5.73, "b": 3.524, "c": 6.682}, "sites": [["Cr", "4c", 0.0273, 0.25, 0.1735], ["Co", "4c", 0.1433, 0.25, 0.5636], ["P", "4c", 0.2611, 0.25, 0.8768]]}}, "values": {"formation_energy_eV_per_atom": -0.555, "energy_above_hull_meV_per_atom": 0, "cohesive_energy_eV_per_atom": 4.42, "band_gap_eV": 0.0, "states_at_fermi_level_per_eV_per_atom": 0.49, "unenhanced_sommerfeld_coefficient_mJ_per_K2_per_mol_of_atoms": 1.16, "density_g_per_cm3": 6.84, "volume_Å3_per_atom": 11.48, "magnetic_order": "ferrimagnetic", "kind_of_order_is_decided_in_this_method": false, "net_moment_μB_per_formula_unit": 1.41, "dimensions_of_bonding": 3, "is_polar": false, "nearest_neighbours_Å": {"Co–P": 2.2, "Cr–P": 2.43}, "neighbours": {"Cr": "5 P (1 at 2.43, 2 at 2.50 and 2 at 2.53 Å), 6 Co at 2.68 to 2.74 Å and 2 Cr at 2.88 Å", "Co": "4 P (1 at 2.20 and 3 at 2.22 Å), 2 Co at 2.59 Å and 6 Cr at 2.68 to 2.74 Å [CoP₄ tetrahedron, angles 100 to 117°]", "P": "4 Co (1 at 2.20 and 3 at 2.22 Å) and 5 Cr (1 at 2.43, 2 at 2.50 and 2 at 2.53 Å)"}, "lowest_mixture_of_other_formulas": [{"formula": "Co2P", "space_group": "Fm-3m", "share_of_atoms": 0.5, "formation_energy_eV_per_atom": -0.455, "structure_is_by_analogy": true}, {"formula": "Cr2P", "space_group": "P-62m", "share_of_atoms": 0.5, "formation_energy_eV_per_atom": -0.406, "structure_is_from": "the Materials Project"}], "energy_above_that_mixture_meV_per_atom": -125}, "notes_on_the_results": {"notes": ["Through its 5 P, Cr shares edges with 6 Cr and 6 Co, and corners with 8 Cr (Cr–P–Cr 136 to 139°) and 8 Co. Through its 4 P, Co shares edges with 6 Cr and 2 Co, and corners with 8 Cr and 8 Co (Co–P–Co 105 to 128°).", "The formation energy is relative to antiferromagnetic bcc Cr, ferromagnetic fcc Co (lower in r²SCAN than its usual form) and black P (measured enthalpies usually start from red P or else from white P, which lies higher).", "The Co₂P in the mixture lies 50 meV per atom below a measured form, which is in space group Pnma (COD 9009202).", "The relaxed crystal is itself among the listed phases, one from the Materials Project, and the Materials Project or the COD lists a sample in its space group.", "The magnetic order is undecided, since the lowest states are too close to rank with confidence.", "In its magnetic order, a distortion strains the crystal by up to 0.4% and shifts atoms by up to 0.06 Å, which is averaged out in the structure that is given."]}, "run_times": {"relaxation_and_ground_state": ["r²SCAN single point, 2 runs (12 atoms): 9 s (320 k-points, light settings) and 12 s (72 k-points, spin-polarised) on 4 vCPUs (AMD EPYC).", "r²SCAN single point, 23 runs (spin-polarised): from 11 s (12 atoms, 320 k-points, light settings) to 38 s (12 atoms, 600 k-points) on 16 vCPUs (AMD EPYC), summing to 7.7 min.", "r²SCAN relaxation, 5 runs (spin-polarised): from 24 s (12 atoms, 280 k-points, 10 steps) to 50 s (24 atoms, 160 k-points, 11 steps) on 16 vCPUs (AMD EPYC), summing to 2.8 min.", "r²SCAN single point, 38 runs (spin-polarised, light settings): from 23 s to 3.1 min (both of those: 12 atoms, 320 k-points) on 16 vCPUs (AMD EPYC), summing to 43 min.", "r²SCAN single point with band energies (12 atoms, 600 k-points, bands at 435 k-points, spin-polarised): 59 s on 16 vCPUs (AMD EPYC).", "Together these used 15 vCPU-hours."]}}